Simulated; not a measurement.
{"formula": "Sc2MgAg2", "space_group": "P4/mbm", "property": "Bader charges", "method": {"name": "r²SCAN, with Bader's analysis of the density", "program": "our DFT code", "known_error": "In our tests on over 100 crystals, our DFT code's and VASP's mean charges of an element differed by 0.01 e in the median, and by about 0.3 e at most, in perchlorates, where our DFT code's match a calculation with all the electrons."}, "notes": ["A Bader charge is not an oxidation state: in a salt it's usually smaller, and in an alloy it also counts how the atoms share the space.", "Our own script averages the atoms' charges, and gives any maximum of the density on a bond between two like atoms of a non-metal or metalloid to those atoms.", "Electrons between the atoms, as in an electride, count as an atom's unless the density has a maximum there."], "values": {"mean_charges_e": {"Sc": 1.51, "Mg": 1.19, "Ag": -2.1}, "mean_basin_volumes_Å3": {"Sc": 12.8, "Mg": 11.0, "Ag": 33.9}}, "structure": {"cell": {"a": 7.77, "c": 3.461}, "sites": [["Sc", "4g", 0.1638, 0.6638, 0], ["Mg", "2b", 0, 0, 0.5], ["Ag", "4h", 0.3681, 0.8681, 0.5]], "relaxed_in": "r²SCAN", "starting_structure": "a calculated one from the Alexandria database"}, "ground_state": {"method": "r²SCAN", "program": "our DFT code", "energy_above_hull_meV_per_atom": 8, "magnetic_order": "none"}, "run_times": {"this_property": ["Our DFT code, r²SCAN single point with Bader charges (10 atoms, 448 k-points): 23 s on 4 vCPUs (AMD EPYC)."]}}